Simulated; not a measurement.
{"formula": "LiLaTh2N4", "space_group": "Cmcm", "property": "refractive index and optical absorption", "method": {"name": "r²SCAN by independent particles, moved to HSE06's gap, without excitons, local fields, phonons or spin–orbit coupling", "program": "dft", "known_error": "In our tests on 54 crystals with direct gaps over 1.2 eV, it missed the refractive index measured below the gap by 3% on average, while Abbe numbers were about a quarter too high, and absorption near the edge was often only half the measured."}, "notes": ["r²SCAN misplaces the f levels of La, so the transitions from or to them are unreliable.", "The onsets share the error of HSE06's gap. In our tests on 150 semiconductors to which it gave 1 to 4 eV, HSE06 missed the measured gap by 0.3 eV on average, and was up to about 1 eV too narrow in ionic ones.", "Coordinates of k are in the reciprocal axes of the conventional cell.", "The remaining notes are on the crystal's structure and ground state.", "With spin–orbit coupling a gap in r²SCAN is usually too narrow, so it needn't be nearer the real one than the gap without."], "caution": "Some of these results are doubtful; see the notes after them.", "values": {"refractive_index_at_long_wavelengths": 2.65, "electronic_permittivity": 7.01, "refractive_index_at_589_nm": 2.89, "refractive_index_at_589_nm_by_polarisation": {"along a": 3.05, "along b": 2.9, "along c": 2.71}, "birefringence_at_long_wavelengths": 0.174, "birefringence_at_589_nm": 0.348, "abbe_number": null, "onset_of_direct_absorption_at_1_per_μm_eV": 2.2, "onset_above_band_gap_eV": 0.63, "onset_of_direct_absorption_at_10_per_μm_eV": 3.31, "direct_absorption_at_589_nm_per_μm": 0.049, "efficiency_of_an_ideal_solar_cell_0.5_μm_thick_by_direct_absorption_percent": 12.1}, "structure": {"cell": {"a": 3.655, "b": 11.86, "c": 11.883}, "sites": [["Li", "4c", 0, 0.167, 0.25], ["La", "4c", 0, 0.9, 0.25], ["Th", "8f", 0, 0.3679, 0.5598], ["N", "4a", 0, 0, 0], ["N", "4c", 0, 0.5471, 0.25], ["N", "8f", 0, 0.2602, 0.1132]], "relaxed_in": "r²SCAN", "starting_structure": "a calculated one from the Alexandria database"}, "ground_state": {"method": "r²SCAN", "program": "dft", "energy_above_hull_meV_per_atom": 3, "magnetic_order": "none"}, "notes_on_the_results": {"notes": ["Every transition is moved up by 0.64 eV, which makes the least direct gap 1.91 eV, as in HSE06. The band gap in HSE06 is 1.57 eV, and without phonons nothing is absorbed between the two.", "The transition across r²SCAN's least direct gap, at the zone-boundary point k = (0, 1, 0), is forbidden or nearly so: its Kane energy 2|p|²/m is under 0.01 eV. The first transition at that point whose mean Kane energy is 1 eV or more lies 1.12 eV higher.", "Some polarisation reaches 1 per μm at 2.16 eV, and at 2.58 eV all of them do, a spread of 0.42 eV. By axis, it is first reached at 2.16 eV along a, 2.38 eV along b and 2.58 eV along c.", "Up to 9 eV, the mean ε₂, smoothed by 0.1 eV, has peaks of 9.4 at 4.8 eV and 8.5 at 5.8 eV.", "Light of 589 nm lies above the direct gap, so the index there is the real part of a complex one, which we haven't tested and which can change fast with the wavelength. The mean index rises by 0.1752 from 656 to 486 nm, for an Abbe number of 10.8, which doesn't count, since the crystal absorbs at or near those wavelengths.", "Sunlight (AM1.5G) offers 26.7 mA/cm² above the band gap of 1.57 eV, of which a film 500 nm thick on a mirror, with no reflection at its front, absorbs 10.5 by direct transitions. With only the radiative loss of a perfect absorber with that gap, a film's efficiency would be 12.1%. With so indirect a gap a real film also absorbs with a phonon's help, as silicon does, and could be far more efficient.", "Spin–orbit coupling, which is left out, narrows the least direct gap by 0.28 eV, and may move the onsets by as much. The absorption at 589 nm could then be much stronger. A solar cell's efficiency could be far from this one.", "The remaining notes are on the crystal's structure and ground state.", "At its size, the gap in r²SCAN is typically 20 to 40% too narrow, by our tests, and can be under half the real one."]}, "run_times": {"this_property": ["HSE06 single point with band energies (16 atoms, 96 k-points, bands at 1 k-point): 30 s on 16 vCPUs (AMD EPYC).", "r²SCAN single point with independent-particle optics (16 atoms, 180 k-points, 183 bands, k·p interpolation between the k-points): 2.4 min on 4 vCPUs (Intel Xeon).", "r²SCAN single point with independent-particle optics (16 atoms, 180 k-points, 1 k-point for the optics, 94 empty bands): 80 s on 4 vCPUs (Intel Xeon).", "Together these used 23 vCPU-minutes."]}}